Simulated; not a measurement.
{"formula": "FeNi15Ge4", "space_group": "P4/mmm", "property": "magnetic ground state among collinear orders", "method": {"name": "r²SCAN", "program": "dft", "known_error": "On metals of V to Ni other than oxides and halides in our tests, it told rightly whether a magnet has a net moment or is an antiferromagnet in 82 of 96, made strong magnets' net moments 14% too large on average, and gave moments to 13 of 22 that have no magnetic order. Its competing phases and elements may have used any of our builds. Put on one zero, their energies agreed within 0.13 meV per atom in nine of ten, but about one magnetic run in fifty ended in another state."}, "notes": ["The moments are spins alone, and a site's is that within a sphere whose radius is about 0.4 of its atom's shortest bond.", "A label such as Ni1 counts that element's sites, in the structure's order.", "Moments that are too large can reverse the polarisation's sign, as they do in iron.", "r²SCAN puts the magnetic metals Cr, Fe and Co too low in energy beside many of their compounds, so one that has been made can seem unstable, most of all where that element is among its competing phases.", "In our tests r²SCAN made most magnetic metals' net moments too large, a few by over half. A weak moment can be several times too large, and even a large one may not be real."], "caution": "Some of these results are doubtful; see the notes after them.", "structure": {"cell": {"a": 3.533, "c": 17.628}, "sites": [["Fe", "1a", 0, 0, 0], ["Ni", "1c", 0.5, 0.5, 0], ["Ni", "2e", 0, 0.5, 0.5], ["Ni", "2h", 0.5, 0.5, 0.1997], ["Ni", "2h", 0.5, 0.5, 0.3998], ["Ni", "4i", 0, 0.5, 0.0982], ["Ni", "4i", 0, 0.5, 0.2995], ["Ge", "2g", 0, 0, 0.1995], ["Ge", "2g", 0, 0, 0.3998]], "relaxed_in": "r²SCAN", "starting_structure": "a calculated one from the Alexandria database"}, "values": {"magnetic_order": "ferromagnetic", "kind_of_order_is_decided_in_this_method": false, "net_moment_μB_per_formula_unit": 6.65, "magnetisation_T": 0.35, "site_moments_μB": {"Fe": 3.25, "Ni1": 0.78, "Ni2": 0.11, "Ni3": 0.22, "Ni4": 0.07, "Ni5": 0.59}, "spin_polarisation_at_fermi_level_percent": -54, "list_of_orders": [{"order": "parallel spins", "energy_meV_per_magnetic_atom": 0}, {"order": "spins opposed in none of the Fe–Fe pairs at 3.53 Å, none at 5.00 Å and all at 17.63 Å", "energy_meV_per_magnetic_atom": 1.3}, {"order": "spins opposed in 1/4 of the Fe–Fe pairs at 3.53 Å, half at 5.00 Å and none at 17.63 Å", "energy_meV_per_magnetic_atom": 39}, {"order": "spins opposed in half of the Fe–Fe pairs at 3.53 Å, half at 5.00 Å and all at 17.63 Å", "energy_meV_per_magnetic_atom": 53}, {"order": "spins opposed in all of the Fe–Fe pairs at 3.53 Å, none at 5.00 Å and all at 17.63 Å", "energy_meV_per_magnetic_atom": 69}]}, "ground_state": {"method": "r²SCAN", "program": "dft", "energy_above_hull_meV_per_atom": 7}, "notes_on_the_results": {"notes": ["By their coarse meshes of k-points, the list's energies can be several meV off.", "The polarisation is averaged over about 0.1 eV, and is negative since it favours the minority spin.", "The magnetic order is undecided, since the lowest states are too close to rank with confidence. One of them has opposed spins and no net moment, and the values are for another.", "This is the lowest state found from ten collinear starts. The list's distances and energies, per magnetic atom, are from rougher runs with fewer k-points, on the structure relaxed from parallel spins. With the full k-points, and relaxed only where that promised a gain, the best other state lies 0.9 meV per magnetic atom higher. The list leaves out further states, from +59 up. The atoms that count as magnetic here are all of the Fe and 1/3 of the Ni."]}}